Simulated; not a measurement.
{"formula": "Sr3Cu2Zn2As4", "space_group": "P-3m1", "property": "dielectric response", "method": {"name": "r²SCAN perturbation theory, at 0 K", "program": "dft", "known_error": "In our tests against measurements, in r²SCAN, electronic permittivities were typically 5% off (81 crystals)."}, "notes": ["HSE06, or a U, can also open a gap in a crystal that is really a metal, and an insulator's response then doesn't apply to it."], "caution": "Some of these results are doubtful; see the notes after them.", "values": {"static_permittivity": null, "electronic_permittivity": null, "ionic_permittivity": null, "refractive_index": null, "principal_refractive_indices": null, "birefringence": null, "reflectance_below_the_gap": null, "electronic_polarisability_Å3_per_formula_unit": null, "static_permittivity_tensor": null, "electronic_permittivity_tensor": null, "born_charges_e": null, "infrared_active_frequencies_cm-1": null, "permittivity_that_each_adds": null, "other_optical_frequencies_cm-1": null, "highest_polar_longitudinal_frequency_cm-1": null}, "structure": {"cell": {"a": 4.236, "c": 15.816}, "sites": [["Sr", "1a", 0, 0, 0], ["Sr", "2c", 0, 0, 0.271], ["Cu", "2d", "1/3", "2/3", 0.1364], ["Zn", "2d", "1/3", "2/3", 0.5593], ["As", "2d", "1/3", "2/3", 0.3957], ["As", "2d", "1/3", "2/3", 0.8645]], "relaxed_in": "r²SCAN", "starting_structure": "a calculated one from the Open Quantum Materials Database"}, "ground_state": {"method": "r²SCAN", "program": "dft", "energy_above_hull_meV_per_atom": 0, "magnetic_order": "none"}, "notes_on_the_results": {"notes": ["No permittivity is given. In r²SCAN the crystal has no gap, so it screens a steady field completely.", "The crystal has no gap in r²SCAN, and a separate run found one of 0.51 eV in HSE06.", "The remaining notes are on the crystal's structure and ground state.", "The ground state's bands, in r²SCAN, touch or overlap only slightly, and that functional can close a real gap."]}}